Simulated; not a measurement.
{"material": "amorphous SiO₂/largely crystalline HfO₂ with an oxide layer of 50% Ca and 50% Mg", "family": "dipole layers between amorphous silica and largely crystalline hafnia", "design": {"dopant": "Mg", "codopant": "Ca", "share": 50}, "added_cations_1e14_per_cm2": {"Ca": 3.63, "Mg": 3.63}, "method": "Learned potentials made this structure. NEP89 quenched the two films, and PET-MAD relaxed them, and then, with every mass set to 25 u, melted the middle of the stack at 5000 K, held it at 3200 K for 4.5 ps, cooled it to 1400 K in 9 ps and then to 100 K, and relaxed it. r²SCAN at 500 eV (PAW, Γ point, dipole correction) then relaxed it for up to 12 steps, towards 0.12 eV/Å. Atoms tagged 0 stayed where the potentials put them, and those tagged 2 moved as one body. The undoped stacks' and crystalline oxides' values were calculated beforehand in the DFT code, with the same PAW files. A threshold shift is the vacuum step of a blank, which is the same stack with a layer of HfO₂, less this stack's.", "check_against_measurements": "This method missed its check: for six elements, differences between mean shifts were 0.32 V off, where 0.25 was allowed and predicting no change gives 0.44. That supports a large change's direction, and not its size. The other quantities are unchecked. No measured shift was compared for Ca.", "limits": "There is no silicon channel, gate metal or fixed charge, and the layer was put at the interface by hand. The potentials have no explicit long-range electrostatics. PET-MAD's energies favour large dipoles more than r²SCAN's do, so it probably exaggerates differences between layers. The slab's free faces can set its gap. The melt's height is fixed by an assumed volume for each oxide, which the added thickness mostly repeats.", "note": "This is one small glass. Its step scatters from glass to glass by 0.6 to 1.2 V, depending on the layer, so only the mean of many is a prediction. A state's shares are as the DFT code divides it among the atoms, and another division would give other shares.", "zero_of_the_shifts": "The blank only adds HfO₂ to HfO₂, which should shift nothing, yet its vacuum step lies 0.26 ± 0.05 V from that of the stack with no layer, for an unknown cause. So the zero of these shifts is unsure by about that much, and those from the blank were mostly more negative than the measured ones.", "threshold_shift_of_all_cells_V": {"mean": -0.598, "standard_error": 0.076, "cells": 128, "mean_from_the_stack_with_no_layer": -0.333}, "r2SCAN": {"vacuum_step_hafnia_less_silica_eV": -0.3, "slab_gap_eV": 3.766, "highest_filled_state_shares": {"O": 0.92, "Si": 0.0, "Hf": 0.02, "Ca": 0.04, "Mg": 0.02}, "lowest_empty_state_shares": {"O": 0.63, "Si": 0.2, "Hf": 0.13, "Ca": 0.02, "Mg": 0.02}, "threshold_shift_V": -0.99, "largest_force_left_eV_per_angstrom": 0.084, "dopants": {"Ca": {"effective_coordination_number": 4.77, "oxygen_bond_angstrom": 2.373, "share_of_its_oxygens_on_Si": 0.31, "share_of_its_oxygens_on_Hf": 0.75}, "Mg": {"effective_coordination_number": 4.35, "oxygen_bond_angstrom": 2.021, "share_of_its_oxygens_on_Si": 0.0, "share_of_its_oxygens_on_Hf": 0.93}}, "Si_O_Si_bridges": 45, "oxygens_on_one_Si": 6, "O_O_bonds": 0}, "structure_from_the_learned_potentials": {"cell_angstrom": [10.5, 10.5, 29.0], "elements": "O Si O Si O O O Si Si Si Si O O O O O O O Si O O O O O O O O Si Si O O O Si Si Si Si O O O O O Si O Si Si O O Si O O O Si Si Si O O Si O O O O O O O O O O Si Si O O Si O O O Hf Hf O O O O Hf Hf O O Hf O O O Hf Hf O Hf O O O O O O Hf Hf Hf O Hf Hf O O O O O O O O O Hf Hf Hf O O O O Hf Hf O O O Hf O O Hf O Hf Hf O Hf O O O O Hf O O O O O O O Ca O O Ca Ca O Mg Mg O O Mg Ca Mg", "tags": "0001110010001000011100110010001011000011000011100001111111001111101111101221112211222212211111211122221112111111111222212222221111212121221222221111111111111111", "positions_angstrom": [[5.39, 8.342, 6.116], [2.246, 3.444, 6.2], [2.34, 6.485, 8.184], [2.645, 9.13, 11.738], [9.066, 5.184, 10.892], [5.656, 6.727, 12.832], [1.194, 2.421, 5.482], [0.856, 8.887, 6.698], [8.955, 4.076, 9.718], [4.861, 2.137, 6.814], [2.404, 6.354, 6.555], [0.125, 1.775, 7.807], [9.947, 8.73, 10.531], [1.341, 10.381, 6.261], [5.27, 7.155, 8.431], [6.27, 3.005, 6.826], [5.158, 4.375, 8.675], [3.104, 3.511, 10.27], [3.185, 1.3, 13.004], [4.069, 7.777, 15.601], [3.773, 2.955, 5.907], [7.704, 4.504, 8.71], [9.886, 1.387, 12.523], [6.181, 4.166, 12.521], [3.962, 6.274, 6.186], [1.108, 8.76, 8.296], [2.458, 8.276, 10.359], [6.443, 4.4, 7.679], [5.823, 9.786, 6.73], [7.312, 9.922, 6.141], [8.61, 0.235, 10.773], [1.628, 7.661, 5.96], [5.131, 5.226, 13.146], [5.915, 2.598, 12.199], [0.986, 2.712, 8.787], [5.941, 8.342, 9.287], [6.418, 5.698, 6.687], [5.719, 9.681, 8.358], [3.05, 0.22, 11.762], [1.229, 9.035, 12.556], [4.353, 1.982, 8.365], [0.433, 1.247, 6.304], [5.031, 0.62, 6.256], [8.786, 10.09, 6.693], [10.26, 8.423, 12.13], [5.335, 8.428, 10.767], [3.746, 8.46, 12.732], [1.553, 7.498, 9.197], [9.752, 8.802, 6.43], [9.444, 0.815, 5.842], [1.853, 4.984, 5.865], [2.57, 3.938, 11.785], [0.052, 5.746, 11.216], [5.359, 8.275, 12.397], [9.192, 8.991, 13.145], [2.992, 0.732, 14.486], [9.718, 1.526, 10.928], [4.651, 2.066, 13.101], [0.121, 3.906, 9.434], [8.699, 10.322, 8.309], [7.568, 8.338, 9.564], [5.514, 2.517, 10.628], [3.678, 4.928, 12.436], [0.525, 6.511, 9.883], [0.685, 1.658, 10.15], [2.088, 3.343, 7.799], [1.171, 4.715, 11.73], [8.711, 9.488, 9.733], [4.517, 3.122, 9.514], [8.661, 2.635, 10.347], [7.107, 1.705, 12.688], [5.295, 6.881, 6.83], [0.813, 0.476, 19.752], [7.75, 0.567, 23.514], [7.421, 9.317, 21.7], [4.802, 5.677, 19.411], [8.34, 0.298, 13.268], [3.311, 6.34, 18.197], [10.19, 0.572, 23.463], [4.893, 9.323, 21.504], [0.698, 0.017, 16.697], [1.93, 4.036, 18.083], [1.059, 4.067, 21.989], [2.498, 4.066, 23.516], [4.94, 7.572, 23.462], [8.895, 5.817, 23.089], [8.753, 3.982, 19.463], [7.749, 4.067, 23.518], [2.172, 2.317, 21.701], [9.78, 2.232, 19.443], [4.225, 5.994, 16.312], [3.553, 0.687, 19.591], [7.507, 3.895, 17.752], [8.668, 9.359, 17.878], [2.499, 0.566, 23.515], [0.779, 4.082, 19.908], [8.664, 7.587, 19.703], [0.757, 7.66, 19.717], [7.422, 2.318, 21.702], [3.644, 5.816, 23.09], [3.645, 9.316, 23.089], [6.309, 4.068, 21.99], [3.137, 2.19, 17.633], [9.856, 5.764, 19.406], [9.843, 9.282, 19.509], [2.171, 9.317, 21.701], [5.743, 2.766, 17.498], [5.836, 5.802, 17.587], [8.386, 5.867, 17.931], [3.502, 4.03, 19.426], [8.694, 0.442, 15.185], [8.815, 0.487, 19.92], [8.348, 1.979, 17.923], [0.6, 5.602, 17.819], [4.709, 2.36, 19.23], [1.058, 0.567, 21.99], [8.895, 2.318, 23.091], [10.19, 4.072, 23.46], [10.144, 2.324, 21.505], [5.74, 7.567, 19.731], [7.75, 7.567, 23.515], [1.059, 7.567, 21.987], [8.895, 9.317, 23.09], [2.499, 7.566, 23.513], [10.143, 9.326, 21.504], [10.143, 5.826, 21.504], [4.657, 9.51, 19.298], [6.005, 9.37, 17.776], [0.547, 2.481, 17.813], [7.378, 7.658, 18.05], [2.172, 5.816, 21.701], [1.971, 0.596, 18.105], [6.309, 7.567, 21.989], [2.949, 9.246, 18.08], [6.308, 0.566, 21.989], [6.052, 4.072, 19.81], [7.422, 5.816, 21.703], [10.19, 7.572, 23.46], [2.838, 4.514, 16.301], [3.644, 2.316, 23.091], [4.894, 2.323, 21.507], [4.939, 4.071, 23.462], [4.94, 0.569, 23.461], [4.893, 5.826, 21.506], [2.264, 2.607, 12.646], [5.013, 4.931, 14.732], [6.31, 9.309, 13.183], [9.593, 6.063, 15.987], [7.821, 7.752, 16.088], [8.673, 3.845, 16.16], [4.158, 2.696, 15.648], [6.04, 8.933, 15.432], [10.364, 6.826, 12.399], [7.428, 0.354, 18.468], [1.686, 7.483, 17.904], [6.0, 0.624, 19.785], [0.555, 7.86, 16.203], [9.623, 9.298, 16.131], [2.179, 9.12, 15.174], [9.507, 1.971, 16.308]]}, "structure_after_r2SCAN": {"cell_angstrom": [10.5, 10.5, 29.0], "elements": "O Si O Si O O O Si Si Si Si O O O O O O O Si O O O O O O O O Si Si O O O Si Si Si Si O O O O O Si O Si Si O O Si O O O Si Si Si O O Si O O O O O O O O O O Si Si O O Si O O O Hf Hf O O O O Hf Hf O O Hf O O O Hf Hf O Hf O O O O O O Hf Hf Hf O Hf Hf O O O O O O O O O Hf Hf Hf O O O O Hf Hf O O O Hf O O Hf O Hf Hf O Hf O O O O Hf O O O O O O O Ca O O Ca Ca O Mg Mg O O Mg Ca Mg", "tags": "0001110010001000011100110010001011000011000011100001111111001111101111101221112211222212211111211122221112111111111222212222221111212121221222221111111111111111", "positions_angstrom": [[5.39, 8.342, 6.116], [2.246, 3.444, 6.2], [2.34, 6.485, 8.184], [2.591, 9.163, 11.723], [9.016, 5.19, 10.862], [5.579, 6.784, 12.821], [1.194, 2.421, 5.482], [0.856, 8.887, 6.698], [8.958, 4.065, 9.701], [4.861, 2.137, 6.814], [2.404, 6.354, 6.555], [0.125, 1.775, 7.807], [9.917, 8.798, 10.538], [1.341, 10.381, 6.261], [5.27, 7.155, 8.431], [6.27, 3.005, 6.826], [5.158, 4.375, 8.675], [2.918, 3.485, 10.144], [3.144, 1.283, 12.913], [2.928, 8.05, 15.325], [3.773, 2.955, 5.907], [7.704, 4.504, 8.71], [9.787, 1.318, 12.499], [5.879, 4.191, 12.833], [3.962, 6.274, 6.186], [1.108, 8.76, 8.296], [2.442, 8.26, 10.372], [6.443, 4.4, 7.679], [5.823, 9.786, 6.73], [7.312, 9.922, 6.141], [8.473, 0.251, 10.731], [1.628, 7.661, 5.96], [4.819, 5.371, 13.12], [5.794, 2.682, 12.262], [0.986, 2.712, 8.787], [5.941, 8.342, 9.287], [6.418, 5.698, 6.687], [5.719, 9.681, 8.358], [2.915, 0.268, 11.637], [1.182, 9.038, 12.542], [4.353, 1.982, 8.365], [0.433, 1.247, 6.304], [5.031, 0.62, 6.256], [8.786, 10.09, 6.693], [10.18, 8.5, 12.142], [5.268, 8.407, 10.711], [3.767, 8.605, 12.704], [1.553, 7.498, 9.197], [9.752, 8.802, 6.43], [9.444, 0.815, 5.842], [1.853, 4.984, 5.865], [2.488, 4.024, 11.66], [-0.029, 5.798, 11.216], [5.34, 8.313, 12.321], [9.161, 9.125, 13.18], [2.79, 0.684, 14.355], [9.672, 1.512, 10.924], [4.695, 1.782, 13.085], [0.121, 3.906, 9.434], [8.699, 10.322, 8.309], [7.556, 8.328, 9.569], [5.326, 2.712, 10.71], [3.598, 5.136, 12.041], [0.491, 6.539, 9.88], [0.649, 1.65, 10.15], [2.088, 3.343, 7.799], [1.05, 4.727, 11.752], [8.672, 9.504, 9.726], [4.417, 3.166, 9.484], [8.654, 2.616, 10.276], [7.173, 1.979, 12.442], [5.295, 6.881, 6.83], [-0.378, 0.807, 19.404], [6.567, 0.902, 23.184], [6.239, 9.652, 21.37], [3.652, 5.993, 19.111], [7.981, 0.314, 13.076], [2.2, 6.658, 17.865], [9.008, 0.907, 23.133], [3.71, 9.658, 21.174], [-0.121, 0.386, 16.265], [0.8, 4.366, 17.762], [-0.124, 4.402, 21.659], [1.316, 4.401, 23.186], [3.757, 7.907, 23.132], [7.712, 6.152, 22.759], [7.61, 4.324, 19.103], [6.567, 4.402, 23.188], [0.989, 2.652, 21.371], [8.621, 2.549, 19.101], [3.155, 6.292, 16.022], [2.411, 1.022, 19.317], [6.377, 4.284, 17.422], [7.554, 9.661, 17.478], [1.317, 0.901, 23.185], [-0.369, 4.411, 19.566], [7.463, 7.926, 19.383], [-0.422, 7.968, 19.398], [6.239, 2.654, 21.372], [2.461, 6.152, 22.76], [2.462, 9.651, 22.759], [5.126, 4.404, 21.66], [2.04, 2.529, 17.349], [8.718, 6.108, 19.063], [8.623, 9.57, 19.203], [0.989, 9.652, 21.371], [4.64, 3.091, 17.201], [4.739, 6.074, 17.335], [7.29, 6.251, 17.574], [2.355, 4.367, 19.113], [7.948, 0.757, 14.942], [7.63, 0.803, 19.552], [7.223, 2.333, 17.554], [-0.522, 5.909, 17.477], [3.582, 2.693, 18.936], [-0.124, 0.902, 21.66], [7.713, 2.653, 22.761], [9.008, 4.408, 23.13], [8.962, 2.659, 21.175], [4.561, 7.92, 19.383], [6.567, 7.902, 23.185], [-0.123, 7.902, 21.657], [7.712, 9.652, 22.76], [1.316, 7.901, 23.183], [8.961, 9.661, 21.174], [8.96, 6.161, 21.174], [3.53, 9.844, 18.987], [4.845, 9.759, 17.427], [-0.579, 2.803, 17.475], [6.165, 7.987, 17.675], [0.989, 6.151, 21.371], [0.889, 0.938, 17.849], [5.126, 7.902, 21.659], [1.836, 9.557, 17.813], [5.126, 0.902, 21.659], [4.898, 4.394, 19.505], [6.239, 6.151, 21.373], [9.008, 7.907, 23.13], [1.785, 4.819, 15.968], [2.462, 2.651, 22.761], [3.711, 2.658, 21.177], [3.757, 4.406, 23.132], [3.758, 0.904, 23.131], [3.71, 6.161, 21.176], [2.415, 2.75, 12.669], [4.2, 5.199, 14.592], [6.266, 9.448, 12.972], [8.432, 6.456, 15.64], [6.359, 8.0, 15.732], [7.529, 4.252, 15.817], [3.149, 3.013, 15.458], [4.722, 9.449, 15.102], [10.23, 6.893, 12.374], [6.278, 0.703, 18.081], [0.57, 7.78, 17.638], [4.861, 0.969, 19.445], [-0.538, 8.195, 16.012], [8.79, 9.753, 15.944], [1.162, 9.462, 15.039], [8.408, 2.448, 15.967]]}, "run_times": ["melt and quench of 2 cells with the learned potential PET-MAD, 64 runs (160 atoms): 2,110 to 10,808 s each on 4 vCPUs (AMD EPYC, Intel Xeon).", "r²SCAN relaxation, 128 runs (160 atoms): 82 to 822 s each on 16 vCPUs (AMD EPYC, Intel Xeon).", "HSE06 single point, 4 runs (160 atoms): 378 to 899 s each on 16 vCPUs (AMD EPYC, Intel Xeon)."]}